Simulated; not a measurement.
{"formula": "YMnIr", "space_group": "Imma", "property": "magnetic ground state among collinear orders", "method": {"name": "r²SCAN", "program": "dft", "known_error": "On metals of V to Ni other than oxides and halides in our tests, it told rightly whether a magnet has a net moment or is an antiferromagnet in 82 of 96, made strong magnets' net moments 14% too large on average, and gave moments to 13 of 22 that have no magnetic order. Its competing phases and elements may have used one too. Put on one zero, their energies agreed within 0.13 meV per atom in nine of ten, but about one magnetic run in fifty ended in another state."}, "notes": ["The moments are spins alone, and a site's is that within a sphere whose radius is about 0.4 of its atom's shortest bond.", "The values with spin–orbit coupling rest on a further run, with no atom moved and the spins started along c. All the others leave it out.", "r²SCAN can give a metal moments that are too large, or that the real one lacks, and can choose the wrong order.", "r²SCAN's large moments on Mn made several metals' volumes over 5% too large in our tests."], "caution": "Some of these results are doubtful; see the notes after them.", "values": {"magnetic_order": "antiferromagnetic", "kind_of_order_is_decided_in_this_method": true, "net_moment_μB_per_formula_unit": 0.0, "site_moments_μB": {"Mn": [3.53, -3.53]}, "with_spin_orbit": {"sizes_of_spin_moments_μB": {"Mn": 3.51}}, "without_it_on_the_same_k_points": {"sizes_of_spin_moments_μB": {"Mn": 3.53}}, "list_of_orders": [{"order": "the ground state's order (spins opposed in all of the Mn–Mn pairs at 2.66 Å, all at 4.58 Å and none at 5.56 Å)", "energy_meV_per_magnetic_atom": -103}, {"order": "spins opposed in all of the Mn–Mn pairs at 2.66 Å, 3/4 at 4.58 Å and half at 5.56 Å", "energy_meV_per_magnetic_atom": -62}, {"order": "spins opposed in half of the Mn–Mn pairs at 2.66 Å, all at 4.58 Å and none at 5.56 Å", "energy_meV_per_magnetic_atom": -49}, {"order": "spins opposed in all of the Mn–Mn pairs at 2.66 Å, half at 4.58 Å and all at 5.56 Å", "energy_meV_per_magnetic_atom": -47}, {"order": "parallel spins", "energy_meV_per_magnetic_atom": 0}]}, "structure": {"cell": {"a": 5.133, "b": 5.625, "c": 7.461}, "sites": [["Y", "4e", 0, 0.25, 0.6268], ["Mn", "4c", 0.25, 0.25, 0.25], ["Ir", "4a", 0, 0, 0]], "relaxed_in": "r²SCAN", "starting_structure": "a calculated one, made by putting other elements into a structure from the Materials Project or the Crystallography Open Database and relaxing it with the learned potential PET-OMat"}, "ground_state": {"method": "r²SCAN", "program": "dft", "energy_above_hull_meV_per_atom": 0}, "notes_on_the_results": {"notes": ["By their coarse meshes of k-points, the list's energies can be several meV off.", "Spins are opposed in all of the Mn–Mn pairs at 2.57 Å. The spins form alternating (101) layers, 2.1 Å apart.", "This is the lowest state found from 11 collinear starts. The list's distances and energies, per Mn, are from rougher runs with fewer k-points, on the structure relaxed from parallel spins. With the two compared states relaxed and with the full k-points, this state lies 131 meV per Mn below parallel spins. The list leaves out further states, from −47 up."]}}